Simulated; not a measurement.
{"formula": "KZn4(BO3)3", "space_group": "P2/c", "property": "relaxed structure and ground state", "method": {"name": "PBEsol", "program": "VASP 6.6.1", "in_general": "The crystal is relaxed with density functional theory in VASP, a plane-wave PAW code, using PBEsol, a GGA functional, with spin. DFT starts from a learned potential's guess (PET-MAD or PET-OMat) where that lies near the starting structure, and from the starting structure too where the guess goes far. A few collinear magnetic orders are tried wherever a moment survives, and the relaxation keeps the starting symmetry unless such an order lowers it. All this is at 0 K, for perfectly ordered crystals, without zero-point energy, spin–orbit coupling, a Hubbard U or long-range dispersion forces. VASP gives the energies, forces and stresses, and our own optimiser moves the atoms and the cell, with the stress corrected for the finite cutoff."}, "structure": {"cell": {"a": 6.931, "b": 4.994, "c": 12.533, "beta": 93.46}, "sites": [["K", "2e", 0, 0.189, 0.25], ["Zn", "4g", 0.2095, 0.3406, 0.5584], ["Zn", "4g", 0.4875, 0.1467, 0.123], ["B", "2f", 0.5, 0.6506, 0.25], ["B", "4g", 0.1843, 0.1447, 0.9509], ["O", "2f", 0.5, 0.3736, 0.25], ["O", "4g", 0.0315, 0.2375, 0.8903], ["O", "4g", 0.2589, 0.1129, 0.4324], ["O", "4g", 0.274, 0.2912, 0.0343], ["O", "4g", 0.4089, 0.2115, 0.6663]], "relaxed_in": "PBEsol", "starting_structure": "a measured one from the Crystallography Open Database", "before_relaxation": {"space_group": "P2/c", "cell": {"a": 6.882, "b": 4.994, "c": 12.575, "beta": 92.95}, "sites": [["K", "2e", 0, 0.2044, 0.25], ["Zn", "4g", 0.2083, 0.3351, 0.5602], ["Zn", "4g", 0.4894, 0.1532, 0.1239], ["B", "2f", 0.5, 0.6592, 0.25], ["B", "4g", 0.1901, 0.1554, 0.9513], ["O", "2f", 0.5, 0.3815, 0.25], ["O", "4g", 0.0417, 0.2567, 0.8897], ["O", "4g", 0.2575, 0.1056, 0.4347], ["O", "4g", 0.2755, 0.2961, 0.035], ["O", "4g", 0.4067, 0.204, 0.668]]}}, "values": {"volume_Å3_per_atom": 12.74, "density_g_per_cm3": 3.66, "formation_energy_eV_per_atom": -1.983, "band_gap_eV": 2.9, "least_direct_gap_eV": 2.92, "magnetic_order": "none"}, "measured": ["Measured at an unlisted temperature: a = 6.882 Å, b = 4.994 Å, c = 12.575 Å and β = 92.95° (Chen et al., Solid State Sciences, 2004; COD 1510922). The relaxed volume is 0.3% larger. In the measured cell, the relaxed fractional coordinates put every atom within 0.12 Å of its measured place. One K atom's 2 nearest B in the measured crystal lie at a mean of 3.32 Å, and in the relaxed one the same atoms lie at a mean of 3.22 Å. Either the calculation or the measurement may be at fault, since published coordinates are often much less sure than the cell."], "notes_on_the_results": {"notes": ["Relaxed KZn₄(BO₃)₃: space group P2/c, 34 atoms in the primitive cell, 12.74 Å³ per atom, 3.66 g/cm³", "Neighbours: K has 12 O (4 at 2.76 to 2.85 and 8 at 3.36 to 3.67 Å) [2 more O at 4.30 Å]. Zn1 and Zn2 have 4 O at 1.90 to 1.99 Å [ZnO₄ tetrahedron, angles 102 to 122°]. B1 and B2 have 3 O at 1.35 to 1.41 Å. O1 has 1 B at 1.38 Å, 2 Zn at 1.95 Å and 2 K at 3.59 Å. O2 has 1 B at 1.35 Å, 1 Zn at 1.90 Å (B–O–Zn 126°) and 2 K at 2.76 and 3.36 Å. O3 has 1 B at 1.41 Å, 2 Zn at 1.94 and 1.99 Å and 1 K at 2.85 Å. O4 has 1 B at 1.39 Å, 2 Zn at 1.92 and 1.94 Å and 1 K at 3.43 Å. O5 has 1 B at 1.38 Å and 2 Zn at 1.96 and 1.98 Å. The shortest Zn–Zn distance is 3.18 Å, K–B 3.22 Å and K–Zn 3.72 Å.", "Formation energy: −1.983 eV per atom, from bcc K (space group Im-3m), hcp Zn (space group P6_3/mmc), α-rhombohedral B (space group R-3m) and O₂ molecules.", "Magnetism: no moments survive from a start with parallel spins.", "Band gap (PBEsol): 2.90 eV, indirect, from the zone-boundary point k = (0.5, 0.5, 0) to Γ. The least direct gap is 2.92 eV, at Γ. Here k is in the reciprocal axes of the conventional cell."]}, "run_times": {"this_calculation": ["The learned potential PET-MAD, first guess at the structure, which DFT may not use (34 atoms): 19 s on 4 vCPUs (Intel Xeon).", "VASP, PBEsol single point, 2 runs (34 atoms): 1.9 min (12 k-points, spin-polarised, light settings) and 2.9 min (48 k-points) on 32 vCPUs (AMD EPYC).", "The learned potential PET-OMat, finite-difference Hessian to precondition DFT's relaxation (34 atoms): 15 s on 4 vCPUs (Intel Xeon).", "VASP, PBEsol relaxation (34 atoms, 12 k-points, 4 steps): 4.8 min on 32 vCPUs (Intel Xeon).", "VASP, PBEsol single point with band energies (34 atoms, 24 k-points, bands at 92 k-points): 8.0 min on 32 vCPUs (AMD EPYC).", "Together these used 9.4 vCPU-hours."]}}